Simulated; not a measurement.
{"formula": "Hf3TaZn2", "space_group": "P4/mmm", "property": "optical response and colour of a metal", "method": {"name": "r²SCAN", "program": "dft", "known_error": "In our tests on 21 metals, its reflectance near 633 nm missed the measured one by 4 percentage points in the median, but by 19 to 28 in copper, TiN and AuAl₂, and in an earlier test by 38 in VN."}, "notes": ["The spectrum is that of independent particles, without local fields or spin–orbit coupling. The free electrons' damping isn't calculated, but taken as 0.1 eV. The transitions between bands are smeared by 0.1 eV, and their lifetimes, which would smooth peaks and dips, are left out.", "A reflectance is a flat surface's at normal incidence, and the colour is that of its mirror reflection in daylight. They and ε are means over polarisations. The film is free-standing and has that mean ε, and the sunlight is AM1.5G. The sphere is far smaller than the wavelength, and a value for a range is a mean over photon energy.", "The lowest plasmon is taken as the first energy at which ε₁ rises through zero with an ε₂ under 2, or under 5 if that zero is sharp. The strongest peak of energy loss can lie far higher. Over 8 eV ε₁ often grazes zero, so the plasmon can be many eV wide, and another zero could have counted. Its energy hasn't been tested against measurement."], "structure": {"cell": {"a": 3.261, "c": 10.52}, "sites": [["Hf", "1a", 0, 0, 0], ["Hf", "2g", 0, 0, 0.3235], ["Ta", "1d", 0.5, 0.5, 0.5], ["Zn", "2h", 0.5, 0.5, 0.16]], "relaxed_in": "r²SCAN", "starting_structure": "a calculated one from the Alexandria database"}, "values": {"unscreened_plasma_energy_of_free_electrons_eV": 4.14, "least_unscreened_plasma_energy_over_polarisations_eV": 1.71, "polarisation_of_plasmon_and_onset": "across c", "lowest_plasmon_eV": 16.85, "interband_onset_eV": null, "reflectance_percent": {"450 nm": 50, "550 nm": 51, "633 nm": 52, "650 nm": 52}, "permittivity_at_633_nm": {"ε1": 4.7, "ε2": 19}, "interband_ε2": {"0.5 eV": 45, "0.75 eV": 27, "1 eV": 24, "1.25 eV": 23, "1.5 eV": 24, "2 eV": 19, "3 eV": 16, "5 eV": 8.3}, "colour_CIELAB": {"L*": 77, "a*": 0, "b*": 1, "C*": 1}, "sunlight_absorbed_by_an_opaque_piece_percent": 44, "daylight_through_a_10_nm_film_percent": 23, "width_of_hyperbolic_range_eV": 0.0, "absorption_of_a_small_sphere_in_water_um2_per_um3": {"400 to 700 nm": 13, "700 to 1350 nm": 5.4}, "mean_interband_ε2_from_800_to_2500_nm": 27}, "ground_state": {"method": "r²SCAN", "program": "dft", "energy_above_hull_meV_per_atom": 59, "magnetic_order": "none"}, "notes_on_the_results": {"notes": ["The free electrons' plasma energy is 4.14 eV (4.9 across c and 1.7 along c). The plasmon is given for light polarised across c, where the crystal conducts best. That polarisation's ε₁ first rises through zero at 1.14 eV, but with an ε₂ of 22 that is too damped to count as a plasmon. The lowest zero that is sharp, or has little loss, is the plasmon at 16.85 eV.", "For light polarised across c, the ε₂ of the transitions between bands is already over 1 at 0.3 eV, the lowest energy that is looked at, so no onset is given. A clear window, in which it stays under 1 just above the plasmon, is looked for only where the plasmon lies under 5 eV.", "At 633 nm, by axis, ε is −0.59 + 18i across c and 15 + 22i along c. Depending on the polarisation, it reflects 53% across c and 50% along c, a contrast of 3 points.", "The absorption of a small sphere of it in water has no strong, clear peak between 0.5 and 5 eV, but rises to 61 μm² per μm³ by 5 eV. The sphere's plasmon needs ε₁ near −3.5 and a small ε₂.", "From 3.14 eV to 4.45 eV, ε₁ is negative for one polarisation and positive for another, and that is the widest of several such stretches. But to count as hyperbolic it has to be larger in size than ε₂ in both, and no such range is 0.05 eV wide. Within that stretch it comes nearest at 3.56 eV, where ε is −2.3 + 12i across c and 2.4 + 14i along c."]}, "run_times": {"this_property": ["r²SCAN single point with independent-particle optics (6 atoms, 512 k-points, 128-point k-mesh for the optics, 113 bands, k·p interpolation between the k-points): 58 s on 4 vCPUs (AMD EPYC)."]}}